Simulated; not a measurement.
{"material": "amorphous Mg₀.₆Sc₀.₄O₁.₂ on monolayer MoTe₂", "family": "amorphous insulators on monolayer channels", "design": {"channel": "MoTe2", "host": "Mg", "guest": "Sc", "share": 0.4, "nitrogen": 0}, "what": "one periodic stack of amorphous Mg₀.₆Sc₀.₄O₁.₂ and monolayer MoTe₂, with two interfaces", "formula": "Mg45Mo12Sc30H8O94Te24", "method": "A stack is periodic, with one perfect trigonal prismatic sheet of 12 formula units between the two faces of a film of the insulator. The film was melted and quenched alone by the learned potential PET-MAD, with every mass set to 25 u, and four hydrogens on each face, which extra anions balance (two H₂O in an oxide). Restraints kept it within 21 Å, the anions apart, and each hydrogen on an anion near its face. That potential, with D3's dispersion, laid the sheet on the film and set the stack's height. Then r²SCAN+rVV10 relaxed its atoms for up to about eight steps at Γ, and r²SCAN at one other k-point lined up the sheet and the film's middle by the potentials at their atoms. The insulator's edges are medians over 6 cells of the glass alone, which PET-MAD quenched and r²SCAN relaxed. They are from PBE0 with 1/ε∞ of exact exchange, in one snapshot of PET-MAD's zero-point and 300 K vibrations. The sheet is cut from the 2H crystal, as r²SCAN+rVV10 relaxes that. Its edges are the free sheet's in HSE06, each moved as spin–orbit coupling moves r²SCAN's. The code is our DFT code, but for the crystal, the spin–orbit shifts and the glass's ε∞, which are VASP's.", "check_against_measurements": {"summary": "This method failed its check, against 20 barriers for holes by photoemission on MoS₂ and WS₂ of one or more layers. A change of insulator was 1.31 eV off (root mean square), where 0.5 was allowed and predicting no change gives 1.28. The values were 1.0 eV off, and the worst, one each of TiO₂ and ZnO, 2.5 eV. Three changes of channel on silica were 0.95 eV off, against 0.57. Six conduction edges by internal photoemission were from 0.4 eV too low to 1.4 eV too high. These figures are from before hydrogen was tethered to the anions in the melt. The channel's gap, which the barrier for electrons subtracts, is unchecked, as are the density, the permittivity and the bonds.", "properties": {}}, "caveats": ["The barriers rest on the dipoles of the film's faces, which the potential and the assumed amount of hydrogen set, and the standard errors leave that out. The potential feels no long-range field, and nothing keeps a film unpolarised. So a stack's barriers are for the film's middle, between faces whose own can differ by 2 eV. An insulator that is grown on a sheet may meet it quite differently, and its screening of the sheet's gap isn't included.", "A stack has a gap if r²SCAN gives it over 0.3 eV at its one k-point. The others are averaged in, and the mean is unsound if they are the majority.", "By our own rule, a cell is partly crystallised if its cations' strongest Bragg peak is over half a perfect crystal's. Glassy ones have 0.15 to 0.4 of it, and some lie between.", "The hybrid's gaps of these glasses can miss those of real films by about 2 eV either way. Silica's is 9.9 eV against a measured 8.9 (Afanas'ev and Stesmans, 2000).", "The quick quench leaves defects in some films, such as molecules of water, or silicon with under four anions."], "this_stack": {"electron_barrier_ev": 2.618, "hole_barrier_ev": 1.88, "r2scan_gap_at_one_k_point_ev": 1.497}, "mean_of_all_stacks": {"electron_barrier_ev": 2.677, "hole_barrier_ev": 1.82, "percent_with_a_gap": 100.0}, "partly_crystallised": false, "strongest_bragg_peak_of_the_cations": 0.25, "closest_pair_across_without_hydrogen": {"atoms": "Te–O", "angstrom": 2.92}, "hydrogens_on_no_anion": 0, "oxygens_with_two_or_more_hydrogens": 0, "quench_ps": 15.3, "structure_from_learned_potential": {"lattice_angstrom": [[12.271, 0.0, 0.0], [-6.135, 10.627, 0.0], [0.0, 0.0, 25.672]], "sites_fractional": [["Mo", 0.1699, 0.6697, 0.0657], ["Te", 0.836, 0.3366, 0.9953], ["Te", 0.8354, 0.3377, 0.136], ["Mo", 0.3372, 0.0039, 0.0663], ["Te", 0.0026, 0.6699, 0.9959], ["Te", 0.0021, 0.6689, 0.1343], ["Mo", 0.1694, 0.1718, 0.0666], ["Te", 0.8368, 0.8358, 0.9948], ["Te", 0.8345, 0.8359, 0.1355], ["Mo", 0.3357, 0.5042, 0.0655], ["Te", 0.0039, 0.1702, 0.9959], ["Te", 0.0008, 0.1684, 0.136], ["Mo", 0.5012, 0.8371, 0.0642], ["Te", 0.1686, 0.5031, 0.9955], ["Te", 0.1689, 0.5024, 0.1361], ["Mo", 0.5012, 0.3354, 0.0657], ["Te", 0.1699, 0.0046, 0.9971], ["Te", 0.1696, 0.0043, 0.1359], ["Mo", 0.6687, 0.6716, 0.0645], ["Te", 0.3354, 0.337, 0.9959], ["Te", 0.3369, 0.3386, 0.1362], ["Mo", 0.8381, 0.0028, 0.0646], ["Te", 0.5013, 0.67, 0.9947], ["Te", 0.5023, 0.6723, 0.1343], ["Mo", 0.6706, 0.1721, 0.0658], ["Te", 0.3337, 0.8367, 0.9953], ["Te", 0.3365, 0.837, 0.1356], ["Mo", 0.8346, 0.5025, 0.0649], ["Te", 0.5044, 0.1694, 0.9967], ["Te", 0.5036, 0.1706, 0.1362], ["Mo", 0.0018, 0.8368, 0.0657], ["Te", 0.6675, 0.5022, 0.9953], ["Te", 0.6668, 0.5047, 0.134], ["Mo", 0.002, 0.3363, 0.066], ["Te", 0.6701, 0.0047, 0.9951], ["Te", 0.672, 0.0041, 0.1324], ["O", 0.762, 0.2529, 0.2927], ["Mg", 0.4839, 0.8412, 0.3779], ["Mg", 0.5528, 0.3067, 0.6177], ["Mg", 0.3327, 0.9666, 0.6101], ["O", 0.3744, 0.5676, 0.4103], ["Mg", 0.4298, 0.0486, 0.3788], ["O", 0.8641, 0.1114, 0.6549], ["O", 0.5359, 0.4598, 0.8004], ["O", 0.8262, 0.9445, 0.7292], ["O", 0.2198, 0.113, 0.5275], ["O", 0.6287, 0.7693, 0.8264], ["O", 0.8231, 0.2562, 0.72], ["O", 0.5775, 0.0225, 0.3485], ["O", 0.5225, 0.3362, 0.2543], ["Mg", 0.1557, 0.9269, 0.2993], ["Mg", 0.8567, 0.2746, 0.6411], ["Mg", 0.4046, 0.2032, 0.3005], ["O", 0.5562, 0.3252, 0.5351], ["O", 0.9576, 0.0932, 0.5524], ["O", 0.0777, 0.4163, 0.4633], ["O", 0.822, 0.5217, 0.2465], ["Mg", 0.5755, 0.4669, 0.7156], ["Sc", 0.7926, 0.76, 0.4776], ["O", 0.1524, 0.2096, 0.6531], ["O", 0.7288, 0.6116, 0.5308], ["O", 0.6315, 0.6403, 0.4372], ["O", 0.08, 0.5175, 0.2873], ["O", 0.8832, 0.686, 0.4378], ["Mg", 0.537, 0.8439, 0.6081], ["Mg", 0.1828, 0.6836, 0.3335], ["O", 0.8759, 0.912, 0.4308], ["O", 0.7667, 0.7843, 0.6204], ["Mg", 0.057, 0.2535, 0.5973], ["O", 0.8601, 0.7416, 0.7891], ["Mg", 0.986, 0.0547, 0.4814], ["O", 0.1639, 0.9279, 0.8614], ["Sc", 0.4722, 0.6628, 0.6977], ["O", 0.3929, 0.3643, 0.4569], ["O", 0.0727, 0.3141, 0.87], ["O", 0.281, 0.6624, 0.7], ["O", 0.132, 0.9346, 0.4351], ["O", 0.3249, 0.5823, 0.8233], ["Mg", 0.7247, 0.0547, 0.2963], ["Mg", 0.6687, 0.6437, 0.7981], ["O", 0.7559, 0.4843, 0.7284], ["Mg", 0.2377, 0.2737, 0.502], ["Mg", 0.2055, 0.3587, 0.6956], ["O", 0.37, 0.8273, 0.6081], ["Sc", 0.7848, 0.9311, 0.806], ["Sc", 0.5645, 0.4769, 0.4933], ["Mg", 0.441, 0.9417, 0.2881], ["O", 0.3051, 0.945, 0.6868], ["O", 0.3621, 0.9619, 0.5257], ["O", 0.3274, 0.2574, 0.3555], ["Mg", 0.1838, 0.8019, 0.4258], ["O", 0.0783, 0.0122, 0.3394], ["O", 0.1271, 0.1982, 0.4396], ["O", 0.1334, 0.6252, 0.4035], ["O", 0.9307, 0.7336, 0.6844], ["O", 0.4946, 0.5773, 0.5301], ["O", 0.6462, 0.148, 0.49], ["O", 0.5942, 0.7786, 0.3396], ["O", 0.0767, 0.3942, 0.662], ["Mg", 0.4707, 0.7159, 0.2773], ["Mg", 0.5008, 0.9674, 0.4757], ["O", 0.864, 0.1172, 0.4616], ["Sc", 0.3303, 0.5504, 0.5624], ["Mg", 0.4387, 0.2731, 0.8252], ["O", 0.7309, 0.3331, 0.6354], ["O", 0.6833, 0.9617, 0.5664], ["Sc", 0.4018, 0.1462, 0.5207], ["O", 0.368, 0.5201, 0.2825], ["Sc", 0.9581, 0.8037, 0.6069], ["Mg", 0.3499, 0.0173, 0.8608], ["O", 0.8752, 0.3297, 0.3933], ["O", 0.0901, 0.2404, 0.2596], ["Sc", 0.7376, 0.7989, 0.2938], ["O", 0.0859, 0.7758, 0.3437], ["O", 0.4366, 0.1158, 0.7981], ["O", 0.8307, 0.9765, 0.2711], ["Mg", 0.9731, 0.4881, 0.4299], ["O", 0.5666, 0.087, 0.7172], ["Mg", 0.4628, 0.7624, 0.8282], ["O", 0.829, 0.4984, 0.3413], ["Mg", 0.796, 0.7794, 0.7011], ["Mg", 0.7588, 0.9763, 0.4136], ["O", 0.5677, 0.865, 0.6839], ["O", 0.2145, 0.3705, 0.5564], ["O", 0.9477, 0.8386, 0.5278], ["Mg", 0.5283, 0.6146, 0.3745], ["Mg", 0.5302, 0.0139, 0.7938], ["Sc", 0.8159, 0.5192, 0.6496], ["Sc", 0.7865, 0.1281, 0.5265], ["O", 0.2834, 0.2782, 0.8172], ["O", 0.3408, 0.0222, 0.3054], ["Mg", 0.2783, 0.3703, 0.3982], ["O", 0.9804, 0.5368, 0.6897], ["O", 0.1099, 0.0062, 0.7371], ["Sc", 0.6839, 0.3644, 0.29], ["Sc", 0.9326, 0.6309, 0.7511], ["O", 0.5146, 0.2863, 0.6996], ["Sc", 0.138, 0.5802, 0.6508], ["O", 0.6246, 0.6537, 0.7223], ["Sc", 0.1801, 0.4056, 0.2877], ["Mg", 0.1372, 0.9208, 0.5145], ["Mg", 0.4023, 0.8584, 0.6974], ["Mg", 0.6814, 0.2906, 0.7122], ["Mg", 0.2323, 0.5698, 0.4409], ["Mg", 0.1933, 0.0965, 0.6069], ["Sc", 0.924, 0.6381, 0.5152], ["Sc", 0.8391, 0.9757, 0.604], ["O", 0.4711, 0.651, 0.62], ["O", 0.1493, 0.9033, 0.6004], ["O", 0.5604, 0.2398, 0.3488], ["O", 0.5689, 0.9174, 0.2522], ["O", 0.993, 0.9713, 0.6391], ["O", 0.0571, 0.5347, 0.7894], ["Sc", 0.3679, 0.452, 0.794], ["O", 0.8857, 0.465, 0.4968], ["Mg", 0.2173, 0.7019, 0.7695], ["Sc", 0.5125, 0.4925, 0.2694], ["O", 0.1648, 0.5761, 0.5741], ["O", 0.6978, 0.0251, 0.7911], ["Mg", 0.4961, 0.6866, 0.4688], ["O", 0.859, 0.1084, 0.3565], ["Sc", 0.0373, 0.9006, 0.8012], ["O", 0.5758, 0.4968, 0.3431], ["Mg", 0.7011, 0.331, 0.494], ["O", 0.5852, 0.8693, 0.4454], ["Mg", 0.1437, 0.4655, 0.8295], ["O", 0.395, 0.1395, 0.4353], ["Sc", 0.743, 0.5673, 0.3869], ["O", 0.9113, 0.2837, 0.5691], ["O", 0.6531, 0.4189, 0.4385], ["O", 0.4675, 0.9425, 0.8685], ["Sc", 0.2645, 0.7611, 0.5418], ["Sc", 0.0118, 0.0726, 0.6993], ["Sc", 0.4823, 0.3082, 0.4017], ["O", 0.3708, 0.8892, 0.4165], ["O", 0.3579, 0.7677, 0.312], ["O", 0.3988, 0.8362, 0.7761], ["O", 0.8298, 0.7324, 0.3361], ["O", 0.9318, 0.6268, 0.5914], ["Mg", 0.102, 0.2048, 0.8222], ["Mg", 0.7036, 0.2014, 0.3689], ["Mg", 0.1253, 0.8753, 0.6978], ["O", 0.1162, 0.7438, 0.5006], ["O", 0.0311, 0.8126, 0.249], ["O", 0.388, 0.1462, 0.604], ["O", 0.3433, 0.6756, 0.5029], ["Sc", 0.4148, 0.1112, 0.7209], ["O", 0.6103, 0.6703, 0.2477], ["O", 0.378, 0.4734, 0.7157], ["O", 0.9739, 0.0212, 0.825], ["Mg", 0.0201, 0.437, 0.532], ["Sc", 0.6247, 0.6249, 0.594], ["Sc", 0.9823, 0.8515, 0.3874], ["Sc", 0.9937, 0.3926, 0.7358], ["O", 0.1099, 0.3288, 0.7643], ["O", 0.1296, 0.3545, 0.3587], ["Sc", 0.7166, 0.0424, 0.7134], ["Sc", 0.9901, 0.2597, 0.415], ["Mg", 0.2086, 0.1066, 0.4036], ["O", 0.1059, 0.7814, 0.7642], ["Mg", 0.9256, 0.6656, 0.2963], ["Mg", 0.9149, 0.3976, 0.323], ["O", 0.6312, 0.4955, 0.6354], ["O", 0.4028, 0.1827, 0.8924], ["Sc", 0.9884, 0.1004, 0.3077], ["H", 0.5923, 0.9287, 0.2159], ["H", 0.8169, 0.5317, 0.2097], ["H", 0.0635, 0.5352, 0.2525], ["H", 0.011, 0.8269, 0.2146], ["H", 0.0487, 0.2973, 0.9058], ["H", 0.3477, 0.1995, 0.913], ["H", 0.5226, 0.9746, 0.8982], ["H", 0.1378, 0.9482, 0.8937]]}, "structure_after_r2scan": {"lattice_angstrom": [[12.271, 0.0, 0.0], [-6.135, 10.627, 0.0], [0.0, 0.0, 25.672]], "sites_fractional": [["Mo", 0.1601, 0.668, 0.0645], ["Te", 0.8274, 0.3184, 0.9913], ["Te", 0.8279, 0.3212, 0.1383], ["Mo", 0.3439, 0.9868, 0.0644], ["Te", 0.9941, 0.6529, 0.991], ["Te", 0.9928, 0.6505, 0.1369], ["Mo", 0.1605, 0.1704, 0.0651], ["Te", 0.8283, 0.8191, 0.9899], ["Te", 0.8254, 0.8184, 0.1373], ["Mo", 0.3426, 0.4867, 0.0641], ["Te", 0.9948, 0.1531, 0.9917], ["Te", 0.992, 0.1503, 0.1385], ["Mo", 0.4769, 0.8037, 0.0627], ["Te", 0.1594, 0.4857, 0.001], ["Te", 0.1608, 0.4858, 0.1289], ["Mo", 0.4763, 0.3019, 0.0639], ["Te", 0.1605, 0.9877, 0.0018], ["Te", 0.1611, 0.9875, 0.1281], ["Mo", 0.6599, 0.6705, 0.0628], ["Te", 0.3265, 0.3201, 0.9914], ["Te", 0.328, 0.321, 0.138], ["Mo", 0.8445, 0.9852, 0.0634], ["Te", 0.4921, 0.6523, 0.9897], ["Te", 0.4932, 0.6547, 0.1361], ["Mo", 0.6622, 0.1697, 0.0652], ["Te", 0.3242, 0.8191, 0.9908], ["Te", 0.3279, 0.8198, 0.1371], ["Mo", 0.8427, 0.4855, 0.0636], ["Te", 0.4975, 0.1532, 0.9918], ["Te", 0.4941, 0.1531, 0.138], ["Mo", 0.9773, 0.803, 0.0644], ["Te", 0.6592, 0.4852, 0.9994], ["Te", 0.6583, 0.4869, 0.1251], ["Mo", 0.9776, 0.3028, 0.0652], ["Te", 0.6615, 0.9873, 0.9997], ["Te", 0.6623, 0.9856, 0.1251], ["O", 0.7657, 0.2614, 0.2915], ["Mg", 0.4878, 0.8456, 0.3773], ["Mg", 0.5566, 0.3104, 0.618], ["Mg", 0.3349, 0.9692, 0.6106], ["O", 0.3757, 0.5679, 0.4097], ["Mg", 0.4334, 0.0527, 0.3787], ["O", 0.8671, 0.1134, 0.6558], ["O", 0.5368, 0.461, 0.8015], ["O", 0.8282, 0.9474, 0.7307], ["O", 0.2237, 0.1163, 0.5279], ["O", 0.6311, 0.7718, 0.8283], ["O", 0.8268, 0.2591, 0.7208], ["O", 0.5811, 0.0276, 0.3479], ["O", 0.5191, 0.3356, 0.2533], ["Mg", 0.1563, 0.9302, 0.2991], ["Mg", 0.8601, 0.2773, 0.6416], ["Mg", 0.4027, 0.2063, 0.3003], ["O", 0.5599, 0.3288, 0.5352], ["O", 0.9602, 0.0952, 0.5532], ["O", 0.0835, 0.4209, 0.4632], ["O", 0.7697, 0.5475, 0.2499], ["Mg", 0.5784, 0.4697, 0.7164], ["Sc", 0.7955, 0.7628, 0.4779], ["O", 0.1535, 0.2118, 0.6536], ["O", 0.7325, 0.6148, 0.5309], ["O", 0.635, 0.6422, 0.4367], ["O", 0.087, 0.5182, 0.2866], ["O", 0.8866, 0.69, 0.4378], ["Mg", 0.5384, 0.8457, 0.609], ["Mg", 0.1854, 0.6885, 0.3323], ["O", 0.8785, 0.916, 0.4317], ["O", 0.7689, 0.7862, 0.6206], ["Mg", 0.0601, 0.256, 0.5975], ["O", 0.8615, 0.7431, 0.7907], ["Mg", 0.9887, 0.0584, 0.4821], ["O", 0.164, 0.9278, 0.8629], ["Sc", 0.4733, 0.6651, 0.6987], ["O", 0.396, 0.3674, 0.4575], ["O", 0.0729, 0.3177, 0.871], ["O", 0.2819, 0.6645, 0.7007], ["O", 0.1348, 0.9381, 0.4353], ["O", 0.3279, 0.5834, 0.8245], ["Mg", 0.7296, 0.0625, 0.2953], ["Mg", 0.67, 0.6459, 0.7993], ["O", 0.7584, 0.487, 0.7297], ["Mg", 0.2411, 0.2766, 0.5027], ["Mg", 0.2073, 0.3619, 0.6959], ["O", 0.3708, 0.8284, 0.609], ["Sc", 0.7863, 0.9334, 0.8075], ["Sc", 0.5685, 0.4804, 0.4934], ["Mg", 0.4457, 0.9474, 0.2878], ["O", 0.3065, 0.9481, 0.6876], ["O", 0.3635, 0.9638, 0.5259], ["O", 0.3285, 0.26, 0.3564], ["Mg", 0.1866, 0.8056, 0.4255], ["O", 0.0804, 0.0175, 0.3395], ["O", 0.1296, 0.2016, 0.4404], ["O", 0.138, 0.629, 0.4024], ["O", 0.93, 0.7336, 0.6852], ["O", 0.4987, 0.582, 0.5298], ["O", 0.6484, 0.1506, 0.491], ["O", 0.5958, 0.7806, 0.3395], ["O", 0.0796, 0.3987, 0.6626], ["Mg", 0.475, 0.7191, 0.2768], ["Mg", 0.5022, 0.9693, 0.4757], ["O", 0.8668, 0.1215, 0.4624], ["Sc", 0.334, 0.5542, 0.5627], ["Mg", 0.441, 0.2755, 0.8262], ["O", 0.735, 0.3364, 0.6366], ["O", 0.6857, 0.9644, 0.5677], ["Sc", 0.4057, 0.149, 0.5211], ["O", 0.3789, 0.5218, 0.2816], ["Sc", 0.9606, 0.806, 0.6074], ["Mg", 0.3494, 0.018, 0.8603], ["O", 0.8791, 0.336, 0.3933], ["O", 0.0966, 0.2464, 0.2576], ["Sc", 0.7416, 0.8075, 0.2937], ["O", 0.0857, 0.7787, 0.3428], ["O", 0.4384, 0.1194, 0.7987], ["O", 0.8377, 0.9858, 0.2719], ["Mg", 0.9793, 0.4929, 0.4305], ["O", 0.5692, 0.0887, 0.7181], ["Mg", 0.4651, 0.764, 0.8286], ["O", 0.8349, 0.505, 0.3373], ["Mg", 0.7971, 0.782, 0.7015], ["Mg", 0.7619, 0.9811, 0.4141], ["O", 0.5693, 0.8668, 0.6848], ["O", 0.2188, 0.3736, 0.5572], ["O", 0.9501, 0.8398, 0.5283], ["Mg", 0.5301, 0.6147, 0.3736], ["Mg", 0.5328, 0.0162, 0.7944], ["Sc", 0.8191, 0.5235, 0.6507], ["Sc", 0.7881, 0.1306, 0.5275], ["O", 0.2837, 0.2795, 0.8203], ["O", 0.3421, 0.0253, 0.3052], ["Mg", 0.2777, 0.3702, 0.3992], ["O", 0.984, 0.5411, 0.6911], ["O", 0.1086, 0.0079, 0.7386], ["Sc", 0.6814, 0.3692, 0.2906], ["Sc", 0.9334, 0.633, 0.7525], ["O", 0.5185, 0.2898, 0.7002], ["Sc", 0.1396, 0.5843, 0.6509], ["O", 0.6262, 0.6565, 0.7236], ["Sc", 0.1899, 0.409, 0.2877], ["Mg", 0.1405, 0.9235, 0.5149], ["Mg", 0.4038, 0.8607, 0.6979], ["Mg", 0.6856, 0.2944, 0.7131], ["Mg", 0.2374, 0.576, 0.4412], ["Mg", 0.1964, 0.0994, 0.6074], ["Sc", 0.9266, 0.641, 0.5159], ["Sc", 0.8418, 0.9775, 0.6044], ["O", 0.4733, 0.6524, 0.6208], ["O", 0.1519, 0.9063, 0.6007], ["O", 0.5627, 0.2444, 0.3482], ["O", 0.5754, 0.9279, 0.2509], ["O", 0.9942, 0.972, 0.6404], ["O", 0.059, 0.5383, 0.7906], ["Sc", 0.3682, 0.4526, 0.7951], ["O", 0.8897, 0.4682, 0.497], ["Mg", 0.218, 0.7055, 0.7699], ["Sc", 0.5306, 0.5032, 0.2675], ["O", 0.169, 0.579, 0.5743], ["O", 0.6997, 0.0276, 0.7923], ["Mg", 0.4998, 0.6899, 0.4683], ["O", 0.8613, 0.115, 0.3571], ["Sc", 0.0374, 0.902, 0.8025], ["O", 0.5814, 0.4987, 0.3425], ["Mg", 0.7048, 0.3345, 0.4939], ["O", 0.5881, 0.8729, 0.4452], ["Mg", 0.1457, 0.468, 0.8296], ["O", 0.3999, 0.1435, 0.4357], ["Sc", 0.7478, 0.5718, 0.3867], ["O", 0.9148, 0.2861, 0.5695], ["O", 0.6574, 0.4228, 0.4379], ["O", 0.4689, 0.9475, 0.8695], ["Sc", 0.2661, 0.7631, 0.5421], ["Sc", 0.0127, 0.0754, 0.6999], ["Sc", 0.4849, 0.3123, 0.4018], ["O", 0.3738, 0.8927, 0.4158], ["O", 0.3614, 0.7717, 0.3102], ["O", 0.4004, 0.8381, 0.777], ["O", 0.8307, 0.7397, 0.3376], ["O", 0.9367, 0.6296, 0.5922], ["Mg", 0.1012, 0.2067, 0.8235], ["Mg", 0.7076, 0.207, 0.3682], ["Mg", 0.126, 0.8789, 0.6988], ["O", 0.119, 0.7461, 0.5003], ["O", 0.0324, 0.8166, 0.2477], ["O", 0.3919, 0.149, 0.6046], ["O", 0.3474, 0.6804, 0.5028], ["Sc", 0.4192, 0.1143, 0.7209], ["O", 0.6161, 0.6838, 0.2457], ["O", 0.3792, 0.4759, 0.7171], ["O", 0.9743, 0.0225, 0.8274], ["Mg", 0.0238, 0.4393, 0.5323], ["Sc", 0.627, 0.6273, 0.5941], ["Sc", 0.9844, 0.8565, 0.3877], ["Sc", 0.9969, 0.3978, 0.7362], ["O", 0.1144, 0.334, 0.7654], ["O", 0.1275, 0.3456, 0.3568], ["Sc", 0.7193, 0.0447, 0.7144], ["Sc", 0.9915, 0.2623, 0.4155], ["Mg", 0.2115, 0.11, 0.4042], ["O", 0.1068, 0.7846, 0.7649], ["Mg", 0.9202, 0.6727, 0.2948], ["Mg", 0.9198, 0.4023, 0.3229], ["O", 0.6354, 0.4996, 0.6363], ["O", 0.3905, 0.1803, 0.8945], ["Sc", 0.9958, 0.1118, 0.3088], ["H", 0.6014, 0.9382, 0.2148], ["H", 0.7566, 0.5582, 0.2137], ["H", 0.0773, 0.5356, 0.2506], ["H", 0.0096, 0.8384, 0.2152], ["H", 0.037, 0.3, 0.9051], ["H", 0.3166, 0.1875, 0.9002], ["H", 0.5271, 0.9828, 0.8981], ["H", 0.1388, 0.9487, 0.8954]]}, "definitions": "The barrier for holes is the channel's valence edge less the insulator's, and that for electrons is the insulator's conduction edge less the channel's. By our own rule, the glass's valence edge passes over one filled level for every 20 anions, which in oxides usually puts it 0.2 to 0.7 eV under the highest, and with nitrogen can put it further. Its conduction edge passes over up to as many empty levels that are spread over fewer than ten atoms.", "run_times": ["r²SCAN and HSE06 on the channel in our DFT code, 2 runs (3 to 12 atoms): 17 to 235 s each on 16 vCPUs (AMD EPYC, Intel Xeon).", "melt, quench and vibrations of the glass with PET-MAD, 6 runs (121 atoms): 1,260 to 1,463 s each on 4 vCPUs (Intel Xeon).", "r²SCAN relaxation of the glass in our DFT code, 6 runs (121 atoms): 121 to 938 s each on 16 vCPUs (AMD EPYC).", "levels of the glass in our DFT code, once with HSE06 and twice with dielectric-dependent PBE0, 6 runs (121 atoms): 305 to 726 s each on 16 vCPUs (AMD EPYC, Intel Xeon).", "melt and quench of the film with PET-MAD, 16 runs (177 atoms): 2,925 to 3,679 s each on 4 vCPUs (AMD EPYC).", "relaxation of the sheet on the film with PET-MAD and D3, 16 runs (213 atoms): 441 to 1,087 s each on 4 vCPUs (AMD EPYC, Intel Xeon).", "r²SCAN+rVV10 relaxation of the stack in our DFT code, 16 runs (213 atoms): 95 to 365 s each on 16 vCPUs (AMD EPYC, Intel Xeon)."]}